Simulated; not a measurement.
{"formula": "La2NiGa12", "space_group": "P4/nbm", "property": "a calculation that gave no result", "of": {"calculation": "the vibrations' shifts with pressure"}, "method": {"name": "the vibrations' shifts with pressure, for the crystal as relaxed in r²SCAN", "program": "dft"}, "structure": {"origin_choice": 2, "cell": {"a": 6.066, "c": 15.443}, "sites": [["La", "4h", 0.75, 0.25, 0.2427], ["Ni", "2c", 0.75, 0.25, 0], ["Ga", "4g", 0.25, 0.25, 0.1795], ["Ga", "4g", 0.25, 0.25, 0.3394], ["Ga", "8m", 0.0003, 0.9997, 0.0823], ["Ga", "8m", 0.0643, 0.9357, 0.5724]], "relaxed_in": "r²SCAN", "starting_structure": "a measured one from the Crystallography Open Database"}, "ground_state": {"method": "r²SCAN", "program": "dft", "energy_above_hull_meV_per_atom": 2, "magnetic_order": "none"}, "notes_on_the_results": {"notes": ["No shifts with pressure are given, since the structure rearranges, with atoms moving by up to 0.13 Å."]}, "run_times": {"this_calculation": ["r²SCAN relaxation in a fixed cell, 5 runs (30 atoms, 192 k-points): from 79 s (5 steps) to 2.8 min (8 steps) on 16 vCPUs (Intel Xeon), summing to 10 min."]}}